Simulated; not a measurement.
{"formula": "C10H7Br5O2", "space_group": "Cc", "property": "orbital make-up of the electronic states", "method": {"name": "r²SCAN+rVV10, with Löwdin's projections of the states", "program": "our DFT code", "known_error": "In our tests on 61 crystals, our DFT code and VASP agreed within 0.05 eV on a centre and 1 point on a share nine times in ten, but another choice of orbitals often changes a share by 10 to 60% of itself, and typically moves a centre by 0.1 eV, or by 0.3 for an early metal's d and 0.7 for a metal's p."}, "notes": ["Our DFT code projects the states on free atoms' orbitals, made orthogonal by Löwdin's method, and our own script averages over energy, so counts and shares are approximate.", "A shell's centre is the mean energy of the middle 80% of its filled states, over all its element's atoms, and its marks are the means around their 10% and 90% points. Its count includes its share of the bonds, so a formally empty shell has one too.", "What a shell has below the lowest energy that is counted, as in the 2s bands of N, O and F, is left out, so its count can be short.", "Energies are from the valence-band top, and states are counted down to −12 eV. A shell may have gaps between its marks, so its centre is a mean and needn't be a level. Weight in a distant band can pull a mark far out, and the centre too.", "The shares of the highest filled and the lowest empty state are means over any states that are degenerate with them. Those within 0.3 eV can differ, since a flatter band nearby can outweigh that state.", "The rest of the states lies in shells that aren't named, such as most elements' outer s, or in no orbital, as between the atoms.", "These states are calculated without spin–orbit coupling, which would split Br 4p.", "The remaining notes are on the crystal's structure and ground state.", "In a crystal of molecules, the gap in r²SCAN+rVV10 was typically 35 to 45% narrower than by G₀W₀ in our tests."], "values": {"filled_shells": {"C 2p": {"electrons_per_atom": 2.6, "centre_eV": -4.98, "lower_mark_eV": -8.8, "upper_mark_eV": -1.5}, "H 1s": {"electrons_per_atom": 0.7, "centre_eV": -4.92, "lower_mark_eV": -9.5, "upper_mark_eV": -2.3}, "O 2p": {"electrons_per_atom": 4.5, "centre_eV": -3.79, "lower_mark_eV": -8.0, "upper_mark_eV": -0.9}, "Br 4p": {"electrons_per_atom": 4.9, "centre_eV": -2.38, "lower_mark_eV": -5.6, "upper_mark_eV": -0.5}}, "shares_within_0.3_eV_of_the_valence_band_top_percent": {"Br 4p": 52, "C 2p": 45, "O 2p": 1, "the rest": 1}, "shares_within_0.3_eV_of_the_conduction_band_bottom_percent": {"Br 4p": 46, "C 2p": 27, "the rest": 27}, "shares_of_the_highest_filled_state_percent": {"Br 4p": 50, "C 2p": 48, "O 2p": 1, "the rest": 1}, "shares_of_the_lowest_empty_state_percent": {"Br 4p": 40, "C 2p": 31, "H 1s": 2, "the rest": 27}}, "structure": {"cell": {"a": 4.472, "b": 22.547, "c": 13.169, "beta": 90.64}, "sites": [["C", "4a", 0, 0.0632, 0], ["C", "4a", 0.0753, 0.1663, 0.8868], ["C", "4a", 0.1435, 0.1379, 0.4047], ["C", "4a", 0.1643, 0.1272, 0.2269], ["C", "4a", 0.1825, 0.1081, 0.0397], ["C", "4a", 0.212, 0.1598, 0.9821], ["C", "4a", 0.3389, 0.1014, 0.14], ["C", "4a", 0.3577, 0.1367, 0.4935], ["C", "4a", 0.3607, 0.4318, 0.4049], ["C", "4a", 0.4014, 0.3802, 0.348], ["H", "4a", 0.0416, 0.3323, 0.9823], ["H", "4a", 0.0553, 0.3761, 0.64], ["H", "4a", 0.0668, 0.1827, 0.3878], ["H", "4a", 0.2374, 0.15, 0.5617], ["H", "4a", 0.3845, 0.0549, 0.1566], ["H", "4a", 0.4468, 0.0922, 0.5062], ["H", "4a", 0.449, 0.3904, 0.9166], ["O", "4a", 0.2974, 0.1153, 0.3158], ["O", "4a", 0.4359, 0.3443, 0.7179], ["Br", "4a", 0.1278, 0.495, 0.3539], ["Br", "4a", 0.129, 0.2363, 0.8117], ["Br", "4a", 0.2192, 0.3728, 0.219], ["Br", "4a", 0.4386, 0.4943, 0.0796], ["Br", "4a", 0.438, 0.2228, 0.0384]], "relaxed_in": "r²SCAN+rVV10", "starting_structure": "a measured one from the Crystallography Open Database"}, "ground_state": {"method": "r²SCAN+rVV10", "program": "our DFT code", "energy_above_hull_meV_per_atom": 237, "magnetic_order": "none"}, "run_times": {"this_property": ["Our DFT code, r²SCAN+rVV10 single point with density of states (48 atoms, 108 k-points, 845-point k-mesh for the density of states): 13 min on 16 vCPUs (Intel Xeon)."]}}